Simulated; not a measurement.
{"formula": "Ti4InN", "space_group": "Cmcm", "property": "surface energy and work function", "of": {"face": "(0 1 0)", "termination": "2 Ti, with TiInN at 1.38 Å beneath it as cut"}, "method": {"name": "r²SCAN on a slab", "program": "dft", "known_error": "In our r²SCAN tests on four faces of Fe and Ni, work functions were 0.25 to 1.0 eV too low, and Fe's mean surface energy matched measurement; other magnets' are untested."}, "notes": ["The slab was started in the crystal's magnetic order, and no other was tried at the face.", "The surface stress is rough: in our test on one face of a metal, it went from 0.8 to 1.9 N/m with the mesh and the thickness.", "The moments are sizes, for each element's outermost atoms, however deep those lie. Each is within a sphere whose radius is about 0.4 of its atom's shortest bond, so a change in that bond at the face changes the value by that alone.", "The cut breaks 31.1 Ti–Ti (2.61 to 3.13 Å) and 15.5 Ti–In (3.07 Å) bonds per nm², for the two new faces together.", "The slab is bare and stoichiometric. A learned potential (PET-OMat) chose its cut and starting positions, from which r²SCAN relaxed it. A reconstruction may have been missed, and no other thickness was tried."], "caution": "The crystal's structure or ground state is in some doubt; see the notes after the results.", "values": {"surface_energy_J_per_m2": 2.02, "work_function_eV": 3.64, "tensile_surface_stress_averaged_over_directions_N_per_m": 1.6, "outer_atoms_move_out_from_slab_middle_A": {"Ti": -0.03}, "moment_within_spheres_of_topmost_atoms_μB": {"Ti": 0.74}, "their_moment_within_spheres_in_the_crystal_μB": {"Ti": 0.28}}, "structure": {"cell": {"a": 4.417, "b": 14.23, "c": 5.828}, "sites": [["Ti", "4a", 0, 0, 0], ["Ti", "4c", 0, 0.395, 0.25], ["Ti", "8f", 0, 0.2013, 0.5042], ["In", "4c", 0, 0.608, 0.25], ["N", "4c", 0, 0.8997, 0.25]], "relaxed_in": "r²SCAN", "starting_structure": "a calculated one from the Alexandria database", "slab": {"atoms": 24, "thickness_A": 14.2, "surface_cell": {"a": 4.42, "b": 5.83, "gamma": 90.0}}}, "ground_state": {"method": "r²SCAN", "program": "dft", "energy_above_hull_meV_per_atom": 66, "magnetic_order": "ferrimagnetic", "kind_of_order_is_decided_in_this_method": false}, "notes_on_the_results": {"notes": ["Another cut of this face gives 2.11 J/m².", "The remaining notes are on the crystal's structure and ground state.", "DFT often gives a metal weak moments that the real one lacks, so this one's may not be real."]}, "run_times": {"this_property": ["The learned potential PET-OMat, first guess at the structure, which DFT may not use (12 atoms): 8 s on 4 vCPUs (AMD EPYC).", "The learned potential PET-OMat, screening and relaxations of candidate slabs, 4 runs: from 47 s (at most 127 atoms, 1 face) to 3.4 min (at most 96 atoms, 13 faces) on 16 vCPUs, summing to 7.4 min.", "r²SCAN relaxation in a fixed cell (60 atoms, 21 k-points, spin-polarised, cell with vacuum, 5 steps): 8 s on one H100 GPU.", "r²SCAN single point, 3 runs (spin-polarised): from 71 s (12 atoms, 1,170 k-points) to 2.7 min (60 atoms, 40 k-points, cell with vacuum) on 16 vCPUs, summing to 5.8 min.", "r²SCAN relaxation in a fixed cell, 4 runs (spin-polarised, cell with vacuum): from 64 s (24 atoms, 63 k-points, 6 steps) to 22 min (72 atoms, 20 k-points, 10 steps) on 16 vCPUs (AMD EPYC), summing to 33 min.", "r²SCAN single point, 6 runs (spin-polarised): from 56 s (24 atoms, 130 k-points, cell with vacuum) to 24 min (72 atoms, 42 k-points, cell with vacuum) on 16 vCPUs (AMD EPYC), summing to 36 min.", "Together these used 22 vCPU-hours and 8 s of an H100.", "These runs were for 5 cuts of its faces together."]}}